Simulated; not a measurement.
{"molecule": "PbF2", "what": "The cross section and rate for the ionisation of lead difluoride by electrons, with its polarisability, in the gas", "formula": "F2Pb", "about": "Each species is calculated as one molecule in vacuum, in its lowest form found. Molecules are chosen to fill series, and some have never been made.", "series": ["The ions of MF2, in the gas", "The ions of PbX2, in the gas", "The ions of PbFₙ, in the gas"], "method": {"structure": "The lowest form found of the neutral, a singlet, from starts that the learned potential OrbMol-v2 proposed. It was relaxed in ωB97X-D3(BJ), in PySCF.", "cross_section": "The binary-encounter-Bethe (BEB) model of Kim and Rudd (Phys. Rev. A 50, 3954), a formula with no fitted constant, on the binding and kinetic energies of Hartree–Fock orbitals from PySCF 2.15.1. Those are in def2-TZVP. The level with the largest share (88%) of the orbital that ωB97X-D3(BJ)'s ion lacks is moved to ωB97M-V's vertical ionisation energy, as is any that lies above that, and the others keep Hartree–Fock's energies, which are often too deep. The rates depend strongly on those levels, so they're rougher than the peak. It's the total over all the ions that a collision gives, but leaves out excitation followed by autoionisation. Orbitals of like energies are listed together. Atoms beyond Ne have that basis uncontracted, and SBKJC core potentials, after Huo and Kim (Chem. Phys. Lett. 319, 576). Ionisation from those cores is left out. Pb's 5d shell would add 13% to PbF2's peak.", "on_G₀W₀'s_levels": "The same sum, on ωB97X-D3(BJ)'s orbitals in that basis, with their binding energies from PySCF's G₀W₀ (density-fitted, by analytic continuation), and with no level moved. Each estimates a band of the photoelectron spectrum, without spin–orbit coupling, though beyond about 20 eV a real band often breaks up into satellites. Levels that DFT puts deeper than 40 eV only keep DFT's energies, and are marked so. A level's make-up is Löwdin's, in the free atoms' orbitals.", "dipole_and_polarisability": "ωB97M-V without its VV10 term, in PySCF, with all electrons in x2c-TZVPPall and diffuse functions. The polarisability is the electronic part alone, from the dipole in small static fields."}, "checks_against_measurements": ["On 13 measured peak cross sections of main-group molecules (etchants, CO2 and halides of Si, Ga, Ge and Sn), BEB on Hartree–Fock's levels is off by a mean of 1.54 Å² (20.6%), and it misses the limits that were set beforehand (20% in values, 50% in their differences, and 85% of those with the right sign). Its mean signed error is -9.8%, and its largest is 3.71 Å². Its differences between related molecules are 38% off, and 10 of the 11 that are clearly not zero have the right sign. On those 13, BEB on G₀W₀'s levels is off by 22.7%, and misses the limits too. On 7 more (alcohols, oxides of nitrogen and C2H2), which are too few to judge, the two are off by 12.5% and 20.6%, or 16.1% and 19.5% with a rough value for SiMe4.", "The rates, and the cross sections away from the peak, aren't checked.", "On 240 measured photoelectron bands up to 20 eV, of 50 small closed-shell molecules with no metal (matched in order), G₀W₀ is off by a mean of 0.24 eV (1.6%) and at most 1.0 eV, which passes the limit of 3% that was set beforehand. On 58 measured first bands of closed shells, many with heavy atoms, G₀W₀ is off by a mean of 0.15 eV (1.3%) and at most 0.5 eV, which passes the limit of 3% that was set beforehand. Radicals' aren't checked.", "On 16 measured polarisabilities (of hydrides, halides, three metallocenes and OsO4), ωB97M-V is off by a mean of 0.31 Å³ (3.6%), which passes the limit of 6% that was set beforehand, as do its trends. It had no case like this one, so this counts as unchecked."], "vertical_ionisation_energy_eV": {"ωB97M-V": 11.65, "PBE0-D3(BJ)": 11.49, "r²SCAN-D4": 11.36, "B2GP-PLYP-D3(BJ)": 11.8, "CCSD(T)": 11.83}, "Hartree–Fock_orbitals_[binding_eV,kinetic_eV,electrons]": [[12.2, 42.9, 2, "moved to the ionisation energy"], [15.1, 82.6, 4], [15.6, 77.7, 4], [15.8, 76.2, 2], [18.9, 44.7, 2], [40.1, 104.6, 4], [713.1, 1013.4, 4]], "BEB_cross_section_Å²": {"12 eV": 0.026, "15 eV": 0.262, "20 eV": 1.24, "30 eV": 2.94, "50 eV": 4.53, "70 eV": 5.11, "100 eV": 5.27, "200 eV": 4.58, "500 eV": 2.91, "1000 eV": 1.82}, "its_peak": {"eV": 96, "Å²": 5.27}, "BEB_rate_coefficient_for_Maxwellian_electrons_m³_per_s": {"kT = 2 eV": {"value": 4.4e-17, "with_the_methods'_highest_and_lowest_ionisation_energies": [4.1e-17, 5.1e-17]}, "kT = 3 eV": {"value": 5.1e-16, "with_the_methods'_highest_and_lowest_ionisation_energies": [4.8e-16, 5.5e-16]}, "kT = 5 eV": {"value": 4.4e-15, "with_the_methods'_highest_and_lowest_ionisation_energies": [4.2e-15, 4.6e-15]}, "kT = 10 eV": {"value": 2.8e-14, "with_the_methods'_highest_and_lowest_ionisation_energies": [2.8e-14, 2.9e-14]}}, "on_G₀W₀'s_levels": {"G₀W₀_levels_[binding_eV,kinetic_eV,electrons,make-up]": [[11.7, 59.1, 2, "61% F 2p, 26% Pb 6s"], [13.0, 84.4, 4, "99% F 2p"], [13.5, 75.3, 4, "91% F 2p"], [13.9, 76.1, 2, "91% F 2p"], [17.5, 34.3, 2, "60% Pb 6s, 35% F 2p"], [34.1, 105.2, 4, "92% F 2s"], [671.7, 1012.9, 4, "100% F 1s", "DFT's"]], "BEB_cross_section_Å²": {"12 eV": 0.0177, "15 eV": 0.51, "20 eV": 1.78, "30 eV": 3.69, "50 eV": 5.45, "70 eV": 6.05, "100 eV": 6.18, "200 eV": 5.31, "500 eV": 3.34, "1000 eV": 2.08}, "its_peak": {"eV": 92, "Å²": 6.19}, "BEB_rate_coefficient_for_Maxwellian_electrons_m³_per_s": {"kT = 2 eV": 6.5e-17, "kT = 3 eV": 7.4e-16, "kT = 5 eV": 6e-15, "kT = 10 eV": 3.6e-14}, "agreement": "Its first level, at 11.70 eV, is 1% above ωB97M-V's vertical ionisation energy without its spin–orbit shift. Its peak is 17% above that on Hartree–Fock's levels, and its rate at kT = 3 eV is 46% above theirs."}, "in_ωB97M-V": {"dipole_moment_D": 5.05, "mean_polarisability_Å³": 5.54}, "atoms_in_ωB97X-D3(BJ)_Å": "Pb 0.000 0.000 0.000; F -1.850 -0.805 0.295; F 0.675 -1.477 -1.233", "run_times": ["ωB97X-D3(BJ) relaxations of a neutral species, with its vibrations, and its single points in four functionals and with spin–orbit coupling, and its ions at that structure, its Hartree–Fock orbitals and its dipole in small fields, in PySCF (3 atoms): 154 s on 4 vCPUs (AMD EPYC).", "ωB97X-D3(BJ) single points of a neutral and its cation, with the neutral's Hartree–Fock orbitals and G0W0 levels, in PySCF (3 atoms): 19 s on 4 vCPUs (AMD EPYC)."]}